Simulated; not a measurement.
{"formula": "C30H26N4S4", "space_group": "P-1", "property": "relaxed structure and formation energy", "method": {"name": "r²SCAN+rVV10", "program": "dft", "known_error": "On molecular and organic crystals with hydrogen in our tests, none with a Hubbard U, it put 14 formation energies 0.1 eV per atom below their measured enthalpies, and made volumes 5% too small, on average. Its competing phases and elements may have used any of our builds. Put on one zero, their energies agreed within 0.13 meV per atom in nine of ten, but about one magnetic run in fifty ended in another state."}, "notes": ["The hull is built from a list of measured and predicted phases of these elements, in the same method. Most of those were relaxed by a learned potential and then loosely by DFT, which in a few left the potential's cell as it was.", "The formation energy leaves out zero-point energy, which matters with so much hydrogen.", "The cohesive energy is relative to free atoms, and not to free molecules.", "An organic compound can lie far above the hull and still keep, since its bonds change only over high barriers.", "The groups are judged by their atoms' distances, and leave out bonds to metals.", "A label such as C1 counts that element's sites, in the structure's order.", "The formation energy is relative to graphite, H₂ molecules, N₂ molecules and orthorhombic S₈.", "Our list of phases has no other structure of this formula, so none was compared.", "In a crystal of molecules, the gap in r²SCAN+rVV10 was typically 35 to 45% narrower than by G₀W₀ in our tests."], "caution": "Some of these results are doubtful; see the notes after them.", "values": {"formation_energy_eV_per_atom": 0.021, "energy_above_hull_meV_per_atom": 204, "cohesive_energy_eV_per_atom": 5.03, "band_gap_eV": 3.15, "gap_is_direct": false, "least_direct_gap_eV": 3.24, "density_g_per_cm3": 1.51, "volume_Å3_per_atom": 9.79, "magnetic_order": "none", "covalent_groups_of_non_metals_per_formula_unit": {"C30H26N4S4": 1}, "dimensions_of_bonding": 0, "is_polar": false, "nearest_neighbours_Å": {"C–H": 1.08, "C–N": 1.33, "C–C": 1.38, "C–S": 1.76}, "neighbours": {"C1, C4, C7, C8, C9, C12 and C14": "1 H at 1.08 to 1.09 Å and 2 C at 1.38 to 1.40 Å (C–C–C 118 to 123°)", "C2 and C5": "1 H at 1.09 Å, 1 N at 1.34 Å and 1 C at 1.38 to 1.39 Å (N–C–C 124°)", "C3 and C11": "1 N at 1.33 Å, 1 C at 1.40 Å (N–C–C 123°) and 1 S at 1.76 to 1.77 Å", "C6 and C13": "2 H at 1.09 Å (109° apart), 1 C at 1.50 Å and 1 S at 1.82 to 1.83 Å (C–C–S 113 to 115°)", "C10 and C15": "3 C at 1.39 to 1.50 Å", "H1, H2, H3, H4, H5, H6, H7, H8, H9, H10, H11, H12 and H13": "1 C at 1.08 to 1.09 Å", "N1 and N2": "2 C at 1.33 to 1.34 Å (117 to 118° apart)", "S1 and S2": "2 C at 1.76 to 1.83 Å (102 to 104° apart)"}, "lowest_mixture_of_other_formulas": [{"formula": "C", "share_of_atoms": 0.43}, {"formula": "(NH4)2S", "space_group": "Fm-3m", "share_of_atoms": 0.258, "formation_energy_eV_per_atom": -0.377, "structure_is_from": "OQMD"}, {"formula": "CH4", "space_group": "I-43m", "share_of_atoms": 0.195, "formation_energy_eV_per_atom": -0.258, "structure_is_from": "the Materials Project"}, {"formula": "(NH4)2S5", "space_group": "P2_1/c", "share_of_atoms": 0.117, "formation_energy_eV_per_atom": -0.3, "structure_is_from": "the Materials Project"}], "energy_above_that_mixture_meV_per_atom": 204}, "structure": {"cell": {"a": 7.938, "b": 8.6, "c": 11.029, "alpha": 75.33, "beta": 67.75, "gamma": 64.78}, "sites": [["C", "2i", 0.0318, 0.494, 0.1622], ["C", "2i", 0.1245, 0.5939, 0.0639], ["C", "2i", 0.156, 0.1371, 0.6201], ["C", "2i", 0.1144, 0.3157, 0.1581], ["C", "2i", 0.1122, 0.9703, 0.8186], ["C", "2i", 0.1412, 0.7902, 0.4878], ["C", "2i", 0.283, 0.2464, 0.0576], ["C", "2i", 0.2913, 0.9481, 0.8263], ["C", "2i", 0.3373, 0.1265, 0.6196], ["C", "2i", 0.3228, 0.6357, 0.4937], ["C", "2i", 0.3659, 0.3593, 0.9637], ["C", "2i", 0.4059, 0.0285, 0.7236], ["C", "2i", 0.3689, 0.5579, 0.2733], ["C", "2i", 0.3906, 0.6028, 0.6008], ["C", "2i", 0.4341, 0.5303, 0.3907], ["H", "2i", 0.1015, 0.4459, 0.7615], ["H", "2i", 0.0652, 0.7333, 0.0641], ["H", "2i", 0.016, 0.9123, 0.8963], ["H", "2i", 0.0478, 0.2306, 0.2314], ["H", "2i", 0.103, 0.8734, 0.5614], ["H", "2i", 0.1603, 0.8653, 0.3908], ["H", "2i", 0.212, 0.5873, 0.3016], ["H", "2i", 0.3057, 0.6848, 0.6804], ["H", "2i", 0.4218, 0.1917, 0.5387], ["H", "2i", 0.3395, 0.8683, 0.909], ["H", "2i", 0.3493, 0.1082, 0.0508], ["H", "2i", 0.4475, 0.4452, 0.2183], ["H", "2i", 0.5476, 0.0145, 0.7245], ["N", "2i", 0.0459, 0.0607, 0.7172], ["N", "2i", 0.2886, 0.5297, 0.966], ["S", "2i", 0.0758, 0.2577, 0.4834], ["S", "2i", 0.4105, 0.7395, 0.1551]], "relaxed_in": "r²SCAN+rVV10", "before_relaxation": {"source": "a measured one from the Crystallography Open Database", "space_group": "P-1", "cell": {"a": 8.453, "b": 8.803, "c": 11.204, "alpha": 73.4, "beta": 68.06, "gamma": 63.15}, "sites": [["C", "2i", 0.0513, 0.4723, 0.157], ["C", "2i", 0.1316, 0.5761, 0.0669], ["C", "2i", 0.1333, 0.1503, 0.6186], ["C", "2i", 0.1337, 0.3003, 0.1493], ["C", "2i", 0.1358, 0.9693, 0.8085], ["C", "2i", 0.1597, 0.7905, 0.4731], ["C", "2i", 0.2925, 0.2372, 0.0516], ["C", "2i", 0.2953, 0.9687, 0.8103], ["C", "2i", 0.2956, 0.1589, 0.6131], ["C", "2i", 0.3357, 0.6376, 0.4851], ["C", "2i", 0.3666, 0.3521, 0.9639], ["C", "2i", 0.3766, 0.0642, 0.7109], ["C", "2i", 0.3881, 0.5572, 0.2688], ["C", "2i", 0.3928, 0.6046, 0.5942], ["C", "2i", 0.4439, 0.5311, 0.388], ["H", "2i", 0.0569, 0.483, 0.7778], ["H", "2i", 0.0751, 0.6933, 0.0723], ["H", "2i", 0.0794, 0.9049, 0.8775], ["H", "2i", 0.0822, 0.2258, 0.2102], ["H", "2i", 0.1279, 0.8679, 0.5326], ["H", "2i", 0.1807, 0.852, 0.3855], ["H", "2i", 0.2591, 0.5731, 0.2951], ["H", "2i", 0.3193, 0.6758, 0.6582], ["H", "2i", 0.3484, 0.2268, 0.545], ["H", "2i", 0.3476, 0.9045, 0.8777], ["H", "2i", 0.349, 0.1206, 0.0445], ["H", "2i", 0.4607, 0.454, 0.2274], ["H", "2i", 0.4869, 0.0658, 0.7089], ["N", "2i", 0.0541, 0.0563, 0.7144], ["N", "2i", 0.2883, 0.5201, 0.9699], ["S", "2i", 0.0334, 0.2713, 0.4915], ["S", "2i", 0.4181, 0.7397, 0.1511]]}}, "measured": ["Measured at 295 K: a = 8.453 Å, b = 8.803 Å, c = 11.204 Å, α = 73.40°, β = 68.06° and γ = 63.15° (Inorganic chemistry, 2014; COD 4338712). The relaxed volume is 8.3% smaller. In the measured cell, the relaxed fractional coordinates put the farthest atom 0.56 Å from its measured place."], "notes_on_the_results": {"notes": ["DFT reaches this structure both by itself and after a learned potential has taken the relaxation's first steps. No distortion of lower symmetry was looked for, except any that an order of spins or orbitals brings, so the crystal may be unstable against one.", "Its volume ends 8% smaller and its cell's a ends 6% shorter than in the measured structure from which it began. The calculation leaves out thermal and zero-point expansion.", "The strongest bonds, judged by their lengths, form separate C₃₀H₂₆N₄S₄ groups, and the shortest contact between those is H–H at 2.13 Å. Between atoms other than H it is C–C at 3.36 Å.", "No moments survive from a start with parallel spins.", "The band gap is indirect, from the zone-boundary point k = (0.5, 0.5, 0.5) to the zone-boundary point k = (0, 0.5, 0.5). The least direct gap lies at a point near k = (−0.06, 0.38, 0.15). Here k is in the reciprocal axes of the conventional cell."]}, "run_times": {"relaxation_and_ground_state": ["The learned potential PET-MAD, first guess at the structure, which DFT may not use (64 atoms): 30 s on 4 vCPUs (Intel Xeon).", "r²SCAN+rVV10 single point, 2 runs (64 atoms, 18 k-points, spin-polarised): 23 to 45 s each on 16 vCPUs (Intel Xeon).", "r²SCAN+rVV10 relaxation, 5 runs (64 atoms): from 7 s (18 k-points, 2 steps) to 39 s (75 k-points, 2 steps) on 16 vCPUs, summing to 95 s.", "r²SCAN+rVV10 single point with band energies, 4 runs (64 atoms, 18 k-points): from 11 s (bands at 30 k-points) to 24 s (bands at 54 k-points) on 16 vCPUs, summing to 59 s.", "Together these used 61 vCPU-minutes."]}}